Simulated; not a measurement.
{"formula": "Mn2SnS4", "space_group": "Fd-3m", "property": "magnetic ground state among collinear orders", "method": {"name": "r²SCAN", "program": "dft", "known_error": "On metals of V to Ni other than oxides and halides in our tests, it told rightly whether a magnet has a net moment or is an antiferromagnet in 82 of 96, made strong magnets' net moments 14% too large on average, and gave moments to 13 of 22 that have no magnetic order. Its competing phases and elements may have used any of our builds. Put on one zero, their energies agreed within 0.13 meV per atom in nine of ten, but about one magnetic run in fifty ended in another state."}, "notes": ["The moments are spins alone, and a site's is that within a sphere whose radius is about 0.4 of its atom's shortest bond.", "The values with spin–orbit coupling rest on a further run, with no atom moved and the spins started along c. All the others leave it out.", "Plain r²SCAN's moments in the antiferromagnetic metals that we tested were about right where the measured ones are large, but 1 to 2 μB too high where those are about 2 μB or less. Plain r²SCAN also gives moments, small or large, to many metals that have no magnetic order."], "caution": "Some of these results are doubtful; see the notes after them.", "structure": {"origin_choice": 2, "cell": {"a": 10.566}, "sites": [["Mn", "16c", 0, 0, 0], ["Sn", "8b", 0.375, 0.375, 0.375], ["S", "32e", 0.2415, 0.2415, 0.2415]], "relaxed_in": "r²SCAN", "starting_structure": "a calculated one from the Alexandria database"}, "values": {"magnetic_order": "antiferromagnetic", "kind_of_order_is_decided_in_this_method": true, "net_moment_μB_per_formula_unit": 0.0, "site_moments_μB": {"Mn": [4.28, -4.28]}, "with_spin_orbit": {"sizes_of_spin_moments_μB": {"Mn": 4.28}}, "without_it_on_the_same_k_points": {"sizes_of_spin_moments_μB": {"Mn": 4.28}}, "list_of_orders": [{"order": "the ground state's order (spins opposed in 2/3 of the Mn–Mn pairs at 3.74 Å and 1/3 at 6.48 Å)", "energy_meV_per_magnetic_atom": -34}, {"order": "spins opposed in 1/3 of the Mn–Mn pairs at 3.74 Å and 2/3 at 6.48 Å", "energy_meV_per_magnetic_atom": -28}, {"order": "spins opposed in 2/3 of the Mn–Mn pairs at 3.74 Å and 2/3 at 6.48 Å", "energy_meV_per_magnetic_atom": -18.7}, {"order": "spins opposed in half of the Mn–Mn pairs at 3.74 Å and half at 6.48 Å", "energy_meV_per_magnetic_atom": -13.5}, {"order": "parallel spins", "energy_meV_per_magnetic_atom": 0}]}, "ground_state": {"method": "r²SCAN", "program": "dft", "energy_above_hull_meV_per_atom": 51}, "notes_on_the_results": {"notes": ["By their coarse meshes of k-points, the list's energies can be several meV off.", "Another structure of this formula, one from the Materials Project in space group Cmmm, lies 31 meV per atom below the crystal.", "Spins are opposed in 2/3 of the Mn–Mn pairs at 3.74 Å.", "This is the lowest state found from five collinear starts. The list's distances and energies, per Mn, are from rougher runs with fewer k-points, on the structure relaxed from parallel spins. With the two compared states relaxed and with the full k-points, this state lies 36 meV per Mn below parallel spins.", "The ground state's bands, in r²SCAN, touch or overlap only slightly, and that functional can close a real gap."]}}